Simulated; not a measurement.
{"material": "amorphous Si₇₄C₂₀N₆ at 2.515 g/cm³", "family": "covalent amorphous films", "design": {"base": "Si", "second": "N", "second_percent": 6, "third": "C", "third_percent": 20, "fourth": null, "fourth_percent": 0, "packing": 102}, "nominal_atomic_percent": {"C": 20.0, "N": 6.0, "Si": 74.0}, "method": "One cell of this glass, which learned potentials quenched from the melt and DFT then relaxed. One cell's values scatter about the glass's. Springs hindered gas molecules from forming while it was hot, and where there is Si they also hinder any O from bonding to C or H. The density is an input. So fast a quench leaves far more dangling bonds than a real film has, and the composition may really crystallise or unmix. VASP then calculated the cells in r²SCAN+rVV10 at one k-point, without spin. A cell counts as relaxed if no force is over 0.15 eV/Å. A learned potential proposes how the ions follow a strain or a field, and directions in which it slides are pinned. That can leave one cell's modulus a fifth too high. The moduli are Voigt's averages, an upper bound. Neighbours are counted within 0.4 Å of the sum of their covalent radii but not across four-membered rings, and their means are over the atoms other than hydrogen. The mean bond length averages each kind of bond's median, and leaves out bonds to hydrogen. The formation energy is from the elements' crystals and molecules, whose runs had their own cutoff and k-meshes, with no correction. The electrons' responses are plain r²SCAN's. The spectrum is of independent electrons on a finer mesh, with the empty bands raised by HSE06's shift. The index is at 633 nm, from ε∞ in a finite field, with that spectrum's dispersion. A defect's absorption can pull a cell's index below √ε∞.", "check_against_measurements": {"summary": "Against measurements on deposited films, at their measured densities, this method's mean error, and its root-mean-square error in a change, were: Young's modulus 15% high and 31% (9 cases, and 4 with no value); index 31% high and 76% (10 cases, and 7 with no value); dielectric constant κ 4% low and 23% (13 cases, and 1 with no value). Over amorphous materials of all sorts, they were 1% high and 2% for 50 bond lengths, and 1% high and 13% for 53 coordination numbers. The index did no better than predicting no change. No formation energy or thermal conductivity was compared.", "properties": {"Young's modulus": {"bar": "missed, with an error in a change of 31%, against a bar of 22% and 143% for predicting no change", "least_change_taken_as_resolved": "37%"}, "dielectric constant κ": {"bar": "missed, with an error in a change of 23%, against a bar of 15% and 40% for predicting no change", "least_change_taken_as_resolved": "27%"}, "mean bond length": {"bar": "missed, with an error in a change of 2.7% among films, against a bar of 2% and 22% for predicting no change", "least_change_taken_as_resolved": "4%"}, "mean coordination number": {"bar": "missed, with an error in a change of 13% (15% among films), against a bar of 10% and 69% for predicting no change", "least_change_taken_as_resolved": "17%"}}, "failed": {"refractive index": "an error in a change of 76%, against a bar of 3.5% and 18% for predicting no change"}}, "atoms_in_the_cell": {"C": 20, "N": 6, "Si": 74}, "density_g_per_cm3": 2.515, "youngs_modulus_gpa": 156.573, "mean_coordination": 3.84, "mean_bond_length_angstrom": 2.121, "formation_energy_ev_per_atom": 0.12, "pressure_gpa": -2.645, "static_dielectric_constant": 17.977, "refractive_index": 3.823, "bulk_modulus_gpa": 90.301, "shear_modulus_gpa": 64.645, "electronic_dielectric_constant": 14.18, "hse06_gap_between_levels_at_gamma_ev": 0.703, "failures": [], "structure_from_the_learned_potential": {"cubic_cell_side_angstrom": 11.663, "positions_angstrom": {"C": [[11.521, 8.042, 6.076], [9.123, 7.61, 1.6], [9.624, 7.428, 10.136], [0.192, 8.102, 0.735], [6.889, 6.359, 0.053], [11.277, 6.391, 3.247], [7.123, 0.438, 0.169], [1.853, 10.225, 5.05], [2.061, 8.271, 2.948], [2.224, 5.719, 1.349], [7.162, 9.042, 11.219], [8.823, 7.767, 4.774], [9.628, 10.438, 0.788], [4.608, 8.862, 4.266], [6.515, 6.885, 3.05], [5.266, 4.466, 1.612], [1.093, 6.379, 10.167], [3.052, 7.453, 6.016], [7.198, 9.605, 2.55], [9.768, 1.201, 7.429]], "N": [[8.471, 4.89, 2.213], [10.68, 5.542, 0.445], [3.615, 10.725, 2.503], [10.878, 9.314, 3.418], [4.737, 8.415, 1.283], [3.954, 6.031, 3.687]], "Si": [[8.411, 6.294, 6.006], [1.965, 1.854, 2.729], [11.191, 6.876, 11.082], [6.806, 4.531, 5.604], [5.27, 1.095, 0.16], [3.224, 7.529, 4.164], [10.768, 11.647, 6.344], [1.06, 6.982, 2.053], [10.155, 3.054, 7.497], [0.09, 4.767, 4.137], [10.491, 10.817, 10.712], [0.766, 3.435, 7.937], [8.459, 1.722, 0.857], [9.64, 0.903, 9.362], [1.166, 5.658, 8.451], [11.446, 3.964, 0.221], [3.214, 9.201, 1.653], [10.143, 4.697, 5.808], [9.3, 6.41, 8.492], [2.601, 11.549, 8.221], [1.42, 0.167, 6.055], [5.279, 3.484, 0.047], [9.872, 10.914, 4.161], [8.029, 7.927, 3.073], [6.116, 1.057, 3.778], [3.778, 5.319, 2.134], [0.763, 0.022, 2.032], [4.479, 0.64, 5.322], [9.665, 9.126, 9.291], [11.176, 6.435, 7.079], [1.354, 9.533, 8.346], [10.661, 7.796, 4.429], [8.382, 9.443, 5.721], [3.629, 10.444, 4.269], [1.849, 5.061, 11.341], [2.506, 1.942, 5.014], [7.688, 10.332, 0.807], [1.613, 9.136, 0.042], [7.728, 2.595, 4.616], [5.668, 7.915, 11.523], [4.765, 5.44, 8.683], [8.298, 7.561, 11.52], [6.663, 4.994, 10.466], [6.327, 1.43, 8.103], [7.433, 0.372, 9.905], [6.409, 3.819, 7.823], [1.671, 8.711, 6.242], [2.401, 2.3, 9.141], [8.545, 4.221, 9.046], [1.808, 4.058, 5.816], [4.94, 7.989, 5.916], [6.784, 5.534, 1.769], [5.66, 8.54, 2.752], [3.597, 4.03, 10.16], [4.786, 11.445, 7.464], [7.385, 9.712, 9.444], [11.519, 3.131, 2.46], [5.573, 9.205, 7.924], [1.059, 11.311, 11.403], [8.098, 1.035, 6.477], [5.564, 6.132, 4.481], [8.917, 3.222, 2.62], [10.068, 0.254, 1.904], [4.472, 7.718, 9.479], [2.986, 5.823, 6.966], [1.002, 9.787, 3.439], [9.863, 5.949, 1.923], [10.419, 8.934, 1.583], [2.155, 7.935, 9.847], [7.396, 10.728, 4.017], [9.662, 2.785, 10.721], [3.017, 0.568, 10.507], [10.795, 9.433, 7.248], [4.181, 0.716, 2.181]]}}, "structure_relaxed_by_dft": {"cubic_cell_side_angstrom": 11.663, "positions_angstrom": {"C": [[11.535, 8.025, 6.078], [9.135, 7.608, 1.601], [9.616, 7.417, 10.115], [0.199, 8.103, 0.715], [6.887, 6.359, 0.118], [11.282, 6.377, 3.25], [7.096, 0.428, 0.142], [1.845, 10.24, 5.072], [2.042, 8.286, 2.94], [2.221, 5.688, 1.366], [7.169, 9.036, 11.203], [8.825, 7.736, 4.769], [9.639, 10.451, 0.789], [4.605, 8.889, 4.26], [6.505, 6.908, 3.076], [5.275, 4.465, 1.67], [1.108, 6.362, 10.159], [3.073, 7.469, 6.026], [7.216, 9.619, 2.539], [9.755, 1.178, 7.406]], "N": [[8.49, 4.9, 2.235], [10.684, 5.539, 0.43], [3.574, 10.734, 2.499], [10.868, 9.296, 3.431], [4.739, 8.444, 1.278], [3.942, 6.058, 3.686]], "Si": [[8.387, 6.253, 5.967], [1.993, 1.844, 2.725], [11.188, 6.878, 11.067], [6.735, 4.521, 5.542], [5.267, 1.117, 0.168], [3.222, 7.56, 4.156], [10.79, 11.608, 6.374], [1.048, 6.967, 2.05], [10.176, 3.038, 7.527], [0.076, 4.737, 4.133], [10.502, 10.846, 10.715], [0.787, 3.418, 7.884], [8.456, 1.723, 0.847], [9.617, 0.91, 9.348], [1.172, 5.639, 8.434], [11.422, 3.952, 0.191], [3.208, 9.198, 1.648], [10.155, 4.673, 5.828], [9.281, 6.389, 8.46], [2.598, 11.467, 8.212], [1.422, 0.188, 6.087], [5.334, 3.51, 0.086], [9.845, 10.871, 4.218], [8.032, 7.923, 3.071], [6.084, 1.067, 3.73], [3.778, 5.306, 2.16], [0.74, 0.024, 2.064], [4.476, 0.649, 5.306], [9.679, 9.133, 9.292], [11.175, 6.417, 7.086], [1.386, 9.482, 8.372], [10.658, 7.766, 4.44], [8.375, 9.448, 5.686], [3.612, 10.455, 4.273], [1.856, 5.056, 11.348], [2.521, 1.942, 5.018], [7.688, 10.315, 0.801], [1.631, 9.127, 0.024], [7.695, 2.601, 4.621], [5.682, 7.905, 11.532], [4.803, 5.461, 8.601], [8.301, 7.554, 11.53], [6.741, 5.008, 10.505], [6.313, 1.41, 8.058], [7.411, 0.373, 9.875], [6.441, 3.81, 7.766], [1.686, 8.706, 6.249], [2.294, 2.539, 9.4], [8.528, 4.219, 8.991], [1.871, 4.068, 5.792], [4.95, 8.0, 5.898], [6.784, 5.554, 1.824], [5.67, 8.559, 2.756], [3.704, 4.154, 10.191], [4.791, 11.403, 7.43], [7.397, 9.716, 9.432], [11.518, 3.124, 2.414], [5.601, 9.185, 7.909], [1.055, 11.316, 11.426], [8.066, 0.991, 6.422], [5.545, 6.147, 4.484], [8.868, 3.214, 2.629], [10.024, 0.259, 1.966], [4.52, 7.693, 9.473], [2.983, 5.838, 6.971], [0.983, 9.788, 3.46], [9.875, 5.956, 1.921], [10.423, 8.928, 1.571], [2.202, 7.895, 9.855], [7.323, 10.715, 4.056], [9.624, 2.8, 10.689], [2.969, 0.625, 10.445], [10.875, 9.429, 7.296], [4.153, 0.715, 2.167]]}}, "run_times": ["melt and quenches on learned NEPs in LAMMPS, and an anneal on PET-MAD-S 1.6, 6 runs (100 atoms): 3,642 to 4,014 s each on 4 vCPUs (AMD EPYC).", "r²SCAN+rVV10 relaxation in VASP, 6 runs (100 atoms): 511 to 1,081 s each on 16 vCPUs (AMD EPYC, Intel Xeon).", "r²SCAN response to a field in VASP, 4 runs (100 atoms): 1,724 to 2,975 s each on 16 vCPUs (AMD EPYC, Intel Xeon).", "r²SCAN+rVV10 force constants in VASP, 4 runs (100 atoms): 530 to 948 s each on 16 vCPUs (AMD EPYC, Intel Xeon).", "r²SCAN+rVV10 elastic constants in VASP, 6 runs (100 atoms): 860 to 1,509 s each on 16 vCPUs (AMD EPYC, Intel Xeon).", "HSE06 levels in VASP, 4 runs (100 atoms): 99 to 117 s each on 16 vCPUs (AMD EPYC, Intel Xeon).", "r²SCAN optical spectrum in VASP, 4 runs (100 atoms): 409 to 685 s each on 16 vCPUs (AMD EPYC, Intel Xeon)."]}